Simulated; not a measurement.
{"film": "amorphous In–Zn oxide (In:Zn = 1:2)", "defect": "an oxygen vacancy", "method": "Plane-wave PAW DFT in VASP 6.6.1, with the potentials In_d, Ga_d_GW, Zn, O and H, at 450 eV, in a periodic amorphous cell of about 72 metal atoms, made self-consistent at the one k-point (¼, ¼, ¼). Each run begins with a rough one in PBEsol, which in a charged cell gives a BRMIX warning, as it starts from neutral atoms. Every run is a single point at a structure that r²SCAN relaxed in our DFT code, in a cell that a learned potential had quenched. A defect's structure is a minimum from a search about one site. It needn't be the lowest there, nor its charge the stable one. The cell has one defect for about 100 O, and a uniform background cancels any charge. Its O are matched to the perfect film's by the least movement, which also names any vacant site, and a distance from the defect is from the nearest of that site and its H. The O K edge is the absorption of X-rays by one O's 1s electron, in the dipole approximation, as the mean of three polarisations. The cell is made self-consistent, without spin, with a whole 1s electron or half of one taken from that O and from the cell, in the meta-GGA r²SCAN or LAK. With that density held, the empty levels are found at four special k-points. A line's energy is its level, plus the cost in total energy of the whole hole in the same functional, plus one constant for each method, which puts crystalline ZnO's highest peak at 537.6 eV, the median of seven published spectra, which span 1.1 eV. Lines are Gaussians, 1 eV wide at half height, and there are no vibrations or excitations of a second electron. Everything is for 528 to 548 eV. The edge is where the cross-section first reaches 0.25 Mb, the mean energy is weighted by it, and a peak is a maximum that stands out by 3% of the highest. An initial-state shift is the depth of r²SCAN's 1s level with no hole, less the mean in the perfect cell. For that, the levels of the half of the atoms that lie furthest from the defect are aligned with the perfect cell's. The O is the hydroxyl's, or at a vacancy the one within 4 Å whose level the vacancy changes most, up or down. It's compared with the O at the same site of the perfect film. A film's spectrum would be the mean over all its O. The initial-state shifts aren't corrected for the charged defect's periodic images or background. In, Ga and Zn count as bonded to O within 2.65, 2.35 and 2.5 Å, and to H within 2.45, 2.2 and 2.25, and H to O within 1.3.", "film's_making": "The film is modelled by 7 cubic, periodic and stoichiometric cells of 156 atoms, with no surface and no hydrogen of their own. A learned potential cooled each from a melt, at 10 K/ps from 1,900 to 700 K, at no pressure. 1 more of this film's cells was dropped for beginning to crystallise. r²SCAN relaxed the cells to zero pressure, though a cube keeps a shear stress of about 1 GPa, and aged them: it put a vacancy (neutral, and +2) or a proton at each O, or a hydride beside each metal atom, relaxed, undid that and relaxed again, and kept any form that was over 0.04 eV lower with no O–O or metal–metal bond. A wider search can still find lower ones. A sputtered or ALD film isn't made so, and its structure may differ.", "known_errors": "At three sites in r²SCAN with a whole hole, a 3×3×3 mesh in place of the four k-points changed the cross-section by 1% on average, and moved the edge and peaks by at most 0.1 eV, though a faint peak can come or go. No larger cell was tried, and no second code has repeated a spectrum.", "lab_check": "Six measured peaks of crystalline β-Ga₂O₃, In₂O₃ and Mg(OH)₂ were compared with our nearest ones. On the scale that we had fixed beforehand, from the highest peaks of ZnO and MgO, r²SCAN's with a whole hole were 1.0 eV off on average, or 30% of the peaks' spacing, which misses our bar of 15%. That matched different peaks of MgO, so after seeing the spectra we set the scale here on ZnO alone. On it the miss is 0.5 eV (15%) with a whole hole in either functional, which is no fresh test. Half a hole does as well on the oxides, but gives no separate first peak in the hydroxide. The heights weren't checked, and we found no measured spectrum of a film like these or of a defect.", "series": "O K edges: oxygen vacancies in amorphous In–Zn oxide (In:Zn = 1:2)", "cell": {"name": "cell 2, site 94", "atoms_with_no_defect": "In24 Zn48 O84", "side_Å": 12.53, "film's_density_g/cm³": 6.17}, "charge": "+2", "metals_about_the_vacant_site_in_the_perfect_film": "InZn3", "atoms_within_4_Å_of_the_defect_or_described_below,_by_their_numbers_in_this_cell,_xyz_in_Å": "the vacant site: 0.00 0.00 0.00; Zn 34: 0.96 0.85 -1.52; O 107: -0.35 -0.52 2.10; Zn 26: -0.26 1.65 1.48; O 73: 0.39 2.28 -0.34; In 23: -2.08 -0.64 0.95; Zn 28: 1.43 -2.08 -1.02; O 86: 2.42 -0.39 -1.19; O 115: -1.36 1.07 -2.30; O 98: -2.24 1.56 1.28; O 111: 1.96 -2.16 0.83; O 108: -1.80 -2.49 -0.05; Zn 67: 3.16 -0.46 0.85; In 11: 1.22 -1.97 2.83; O 135: -3.62 -0.47 -0.49; O 84: 0.91 2.27 2.80; O 145: 1.13 1.01 -3.40; In 1: -1.26 3.06 -1.71; O 130: 0.41 -2.88 -2.40; Zn 30: -3.18 0.53 -2.19; Zn 29: -1.27 -2.16 -3.04", "about_this_form": ["The film doesn't go back once this defect is undone, so its changes include a lasting rearrangement."], "O": "atom 86", "is": "the most changed O within 4 Å", "neighbours_(and_how_many_O_each_metal_has)": "Zn at 1.94 Å (4 O), Zn at 1.97 Å (3 O), Zn at 2.07 Å (4 O), Zn at 2.17 Å (5 O)", "from_the_defect_Å": 2.73, "in_the_perfect_film": "Zn at 1.96 Å (4 O), Zn at 2.03 Å (4 O), Zn at 2.05 Å (4 O), Zn at 2.24 Å (5 O)", "moved_from_there_Å": 0.75, "initial-state_shift_in_r²SCAN_eV": 0.28, "of_which_the_change_from_the_perfect_film_eV": 0.44, "absorption_in_the_perfect_film": {"cross-section_in_Mb_at_every_0.5_eV_from_528_eV": {"r²SCAN, whole hole": "0.00 0.00 0.00 0.00 0.01 0.04 0.10 0.23 0.49 0.83 1.10 1.14 1.01 0.83 0.62 0.55 0.56 0.58 0.62 0.65 0.70 0.71 0.66 0.56 0.50 0.47 0.48 0.50 0.44 0.38 0.38 0.42 0.43 0.38 0.33 0.32 0.32 0.32 0.31 0.34 0.36", "r²SCAN, half a hole": "0.00 0.00 0.00 0.02 0.04 0.08 0.16 0.30 0.50 0.77 1.09 1.24 1.14 0.95 0.80 0.73 0.71 0.72 0.72 0.75 0.84 0.87 0.78 0.68 0.63 0.61 0.62 0.59 0.51 0.49 0.51 0.53 0.49 0.43 0.40 0.38 0.36 0.36 0.38 0.39 0.40", "LAK, whole hole": "0.00 0.00 0.00 0.00 0.02 0.05 0.11 0.26 0.54 0.89 1.11 1.10 0.95 0.77 0.59 0.54 0.53 0.54 0.59 0.63 0.67 0.67 0.63 0.54 0.47 0.45 0.46 0.47 0.42 0.36 0.37 0.41 0.43 0.38 0.33 0.32 0.31 0.31 0.31 0.33 0.35"}, "peaks_in_eV_(and_Mb)": {"r²SCAN, whole hole": "533.3 (1.15), 538.3 (0.71), 543.8 (0.44)", "r²SCAN, half a hole": "533.5 (1.24), 538.4 (0.88)", "LAK, whole hole": "533.2 (1.13), 538.3 (0.68), 543.8 (0.43)"}, "edge_eV": {"r²SCAN, whole hole": 531.55, "r²SCAN, half a hole": 531.34, "LAK, whole hole": 531.46}, "mean_energy_eV": {"r²SCAN, whole hole": 538.22, "r²SCAN, half a hole": 538.32, "LAK, whole hole": 538.16}}, "absorption_with_the_defect": {"cross-section_in_Mb_at_every_0.5_eV_from_528_eV": {"r²SCAN, whole hole": "0.00 0.00 0.00 0.00 0.01 0.06 0.16 0.34 0.60 0.81 0.89 0.87 0.84 0.81 0.73 0.65 0.58 0.53 0.55 0.59 0.54 0.50 0.53 0.58 0.66 0.76 0.80 0.73 0.64 0.56 0.49 0.45 0.42 0.34 0.25 0.22 0.23 0.26 0.28 0.31 0.31", "r²SCAN, half a hole": "0.00 0.00 0.00 0.01 0.03 0.10 0.21 0.41 0.66 0.85 0.95 0.95 0.91 0.85 0.84 0.79 0.69 0.67 0.73 0.69 0.59 0.59 0.63 0.68 0.76 0.86 0.90 0.86 0.80 0.72 0.69 0.65 0.52 0.38 0.29 0.28 0.29 0.31 0.34 0.33 0.34", "LAK, whole hole": "0.00 0.00 0.00 0.00 0.02 0.10 0.22 0.41 0.65 0.80 0.84 0.83 0.80 0.78 0.69 0.61 0.54 0.50 0.53 0.56 0.51 0.48 0.51 0.56 0.64 0.74 0.77 0.70 0.62 0.53 0.46 0.44 0.41 0.33 0.25 0.22 0.23 0.25 0.28 0.30 0.30"}, "peaks_in_eV_(and_Mb)": {"r²SCAN, whole hole": "533.1 (0.89), 537.5 (0.59), 540.9 (0.80)", "r²SCAN, half a hole": "533.2 (0.96), 537.1 (0.73), 540.9 (0.90)", "LAK, whole hole": "533.1 (0.84), 537.5 (0.56), 540.9 (0.77)"}, "edge_eV": {"r²SCAN, whole hole": 531.28, "r²SCAN, half a hole": 531.11, "LAK, whole hole": 531.1}, "mean_energy_eV": {"r²SCAN, whole hole": 538.33, "r²SCAN, half a hole": 538.46, "LAK, whole hole": 538.25}}, "change_from_the_perfect_film_eV": {"edge": {"r²SCAN, whole hole": -0.27, "r²SCAN, half a hole": -0.23, "LAK, whole hole": -0.37}, "mean energy": {"r²SCAN, whole hole": 0.11, "r²SCAN, half a hole": 0.14, "LAK, whole hole": 0.09}}, "run_times": ["r²SCAN ground state, with core levels and field gradients, in VASP, 2 runs (155 to 156 atoms): 492 to 508 s each on 16 vCPUs (AMD EPYC).", "r²SCAN single point with a core hole, and its absorption at that density, in VASP, 2 runs (155 to 156 atoms): 1,035 to 1,737 s each on 16 vCPUs (AMD EPYC, Intel Xeon).", "r²SCAN single point with half a core hole, and its absorption at that density, in VASP, 2 runs (155 to 156 atoms): 1,376 to 1,610 s each on 16 vCPUs (AMD EPYC, Intel Xeon).", "LAK single point with a core hole, and its absorption at that density, in VASP, 2 runs (155 to 156 atoms): 1,405 to 2,632 s each on 16 vCPUs (AMD EPYC, Intel Xeon).", "LAK ground state, with core levels and field gradients, in VASP, 2 runs (155 to 156 atoms): 658 to 753 s each on 16 vCPUs (Intel Xeon)."]}